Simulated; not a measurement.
{"formula": "MgV2O6", "space_group": "C2/m", "property": "Seebeck coefficient against doping and temperature", "of": {"carriers": "holes"}, "method": {"name": "Boltzmann equation at a constant relaxation time, on HSE06's bands with spin–orbit coupling, as our own script fitted them to its levels and r²SCAN's", "program": "The DFT code and BoltzTraP2 26.3.1", "known_error": "In our only tests with gaps over 1 eV in r²SCAN, on three oxides and TiCoSb, whose gaps reach 2.2 eV, it fell short of all 14 measured coefficients, typically by a third."}, "notes": ["BoltzTraP2 interpolated the bands from 417 k-points that symmetry leaves distinct, and misses further points near the edges by about 1 meV.", "Each mass is that of one parabolic band with as many holes and the same conductivity or Seebeck coefficient.", "The values without an axis are for grains of all orientations side by side. In so low a symmetry the axes are the conductivity's principal ones, which are found anew at each doping and temperature.", "While one sign of carrier conducts, the coefficient depends on how the relaxation time changes with energy, and not on its length. The second set of values has scattering in proportion to the density of states, which in doped crystals missed measurements by more, nearly always falling short, and sometimes had the wrong sign.", "Doping only moves the Fermi level in the static crystal's bands, which is crude at 10²¹ per cm³. Phonon drag and polarons are left out, and whether the crystal can be so doped or so heated isn't calculated.", "The remaining notes are on the crystal's structure and ground state.", "A real form can lie above another if it is made at high pressure or temperature. DFT can also misrank two forms, as r²SCAN puts rutile above anatase, and hcp Co above bcc.", "In our tests on thirteen oxides of pentavalent V, the gap in r²SCAN was from 13% narrower than the measured one to 30% wider, and more often wider."], "caution": "Some of these results are doubtful; see the notes after them.", "structure": {"cell": {"a": 9.327, "b": 3.439, "c": 6.785, "beta": 111.56}, "sites": [["Mg", "2a", 0, 0, 0], ["V", "4i", 0.1953, 0, 0.6597], ["O", "4i", 0.0418, 0, 0.7268], ["O", "4i", 0.3084, 0, 0.4363], ["O", "4i", 0.3489, 0, 0.8853]], "relaxed_in": "r²SCAN", "starting_structure": "a calculated one from the Open Quantum Materials Database"}, "values": {"net_doping_per_cm3": [1e+18, 1e+19, 1e+20, 1e+21], "seebeck_coefficient_microvolt_per_K": {"300 K": [714, 516, 318, 131], "600 K": [786, 587, 389, 195], "900 K": [826, 628, 430, 233]}, "seebeck_coefficient_with_scattering_by_density_of_states_microvolt_per_K": {"300 K": [682, 484, 288, 103], "600 K": [747, 549, 351, 155], "900 K": [785, 586, 388, 190]}, "seebeck_coefficient_by_axis_microvolt_per_K": {"best conducting": {"300 K": [707, 509, 311, 122], "600 K": [773, 574, 376, 181], "900 K": [811, 612, 414, 217]}, "second": {"300 K": [718, 519, 322, 134], "600 K": [789, 591, 393, 216], "900 K": [848, 650, 452, 256]}, "third": {"300 K": [727, 528, 331, 146], "600 K": [806, 608, 410, 198], "900 K": [829, 631, 432, 236]}}, "conductivity_over_relaxation_time_1e18_per_ohm_m_s": {"300 K": [0.014, 0.14, 1.4, 14], "600 K": [0.013, 0.13, 1.2, 12], "900 K": [0.01, 0.1, 1.0, 9.7]}, "conductivity_over_relaxation_time_by_axis_1e18_per_ohm_m_s": {"best conducting": {"300 K": [0.023, 0.23, 2.3, 21], "600 K": [0.018, 0.18, 1.8, 17], "900 K": [0.014, 0.14, 1.4, 13]}, "second": {"300 K": [0.011, 0.11, 1.1, 11], "600 K": [0.0097, 0.097, 0.96, 9.6], "900 K": [0.0087, 0.087, 0.87, 8.5]}, "third": {"300 K": [0.0096, 0.096, 0.96, 10], "600 K": [0.0096, 0.096, 0.96, 9.3], "900 K": [0.008, 0.08, 0.8, 7.6]}}, "fermi_level_below_the_valence_band_top_eV": {"300 K": [-0.16, -0.1, -0.03, 0.05], "600 K": [-0.36, -0.24, -0.12, 0.01], "900 K": [-0.59, -0.41, -0.23, -0.04]}, "conductivity_mass_in_electron_masses": {"300 K": [2.0, 2.0, 2.0, 2.0], "600 K": [2.2, 2.2, 2.3, 2.4], "900 K": [2.7, 2.8, 2.8, 2.9]}, "seebeck_mass_in_electron_masses": {"300 K": [5.5, 5.5, 5.5, 5.1], "600 K": [4.8, 4.8, 4.8, 4.6], "900 K": [4.4, 4.4, 4.4, 4.2]}, "highest_power_factor_over_relaxation_time_1e10_W_per_m_K2_s": {"300 K": 24, "600 K": 45, "900 K": 53}, "doping_at_that_power_factor_per_cm3": {"300 K": 7e+20, "600 K": 1e+21, "900 K": 1e+21}, "seebeck_coefficient_at_that_power_factor_microvolt_per_K": {"300 K": 157, "600 K": 195, "900 K": 233}, "gap_of_these_bands_eV": 4.15}, "ground_state": {"method": "r²SCAN", "program": "dft", "energy_above_hull_meV_per_atom": 13, "magnetic_order": "none"}, "notes_on_the_results": {"notes": ["The bands are r²SCAN's, corrected by a fit to HSE06's own levels at 59 k-points. Near the edges the fit misses a point that is left out of it by about 3 meV, on average.", "The bands have a gap of 4.15 eV, against a gap of 3.00 eV in r²SCAN with spin–orbit coupling.", "Within 0.3 eV of their top, the valence bands have maxima at the zone-boundary point k = (0.5, 0.5, −0.5) (2 valleys), at a point near k = (0, 0.32, 0.5) (2 valleys, 0.21 eV lower) and at a point near k = (1, 0.25, 0) (2 valleys, 0.26 eV lower). Here k is in the reciprocal axes of the conventional cell. Valleys with a barrier of under 15 meV between them count as one.", "The highest power factor is sought among the dopings of 10¹⁷ to 10²¹ per cm³ that give the coefficient the carriers' own sign, and leave the Fermi level within 0.5 eV of the gap. At 600 and 900 K it is still rising at one of those limits.", "The remaining notes are on the crystal's structure and ground state.", "The crystal's relaxation began in space group P-1 with 9 atoms in the primitive cell, and ended within 0.03 Å of the higher symmetry of space group C2/m.", "The crystal lies 13 meV per atom above another structure of this formula, one built by analogy with a form of NiV₂O₆, in space group C2/c."]}, "run_times": {"this_property": ["r²SCAN+SOC single point with band energies, 6 runs (9 atoms, 108 k-points): from 7 s (bands at 8 k-points) to 26 s (bands at 149 k-points) on 16 vCPUs (Intel Xeon), summing to 86 s.", "Gaussian-process model of a hybrid's correction to the bands, 3 runs: 3 s each on 4 vCPUs (AMD EPYC), summing to 9 s.", "HSE06+SOC single point with band energies, 2 runs (9 atoms, 60 k-points, light settings): 29 s (bands at 22 k-points) and 77 s (bands at 17 k-points) on 16 vCPUs.", "BoltzTraP2, band interpolation and Boltzmann transport (9 atoms, 11 bands, 417 irreducible k-points): 15 s on 4 vCPUs (AMD EPYC).", "BoltzTraP2, band interpolation and search for valleys (9 atoms, 11 bands, 417 irreducible k-points): 9 s on 4 vCPUs (AMD EPYC).", "Together these used 53 vCPU-minutes."]}}